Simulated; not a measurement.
{"formula": "PtS", "space_group": "P4_2/m", "property": "point defect", "of": {"defect": "interstitial H"}, "method": {"name": "HSE06 supercell at one k-point, with the atoms held where r²SCAN left them after a search in PBEsol, and corrected for its size", "program": "VASP 6.6.1, with our DFT code for the band gap and the permittivities, and pydefect 0.10.1 for the correction", "known_error": "Hydrogen's levels were 0.09 eV from measured ones on average in eight semiconductors."}, "notes": ["This method can miss carriers that trap themselves on low-spin Co in its oxides, so it may miss one on Pt here, and a shallow level may in truth be deep.", "Only its likeliest places were calculated, so a lower one may have been missed. Only the nearest neighbours are listed, so longer bonds may be left out.", "A shallow level's depth isn't the hybrid's own, since the model takes its mass and permittivity from the study in r²SCAN.", "The remaining notes are on the crystal's structure and ground state.", "A real form can lie above another if it is made at high pressure or temperature. DFT can also misrank two forms, as r²SCAN puts rutile above anatase, and hcp Co above bcc."], "caution": "Some of these results are doubtful; see the notes after them.", "structure": {"cell": {"a": 6.45, "c": 6.616}, "sites": [["Pt", "2c", 0, 0.5, 0], ["Pt", "2e", 0, 0, 0.25], ["Pt", "4j", 0.4709, 0.2556, 0], ["S", "8k", 0.1937, 0.3072, 0.2269]], "relaxed_in": "r²SCAN", "starting_structure": "a calculated one from the Materials Project"}, "values": {"host_band_gap_eV": 1.25, "stable_charges": [1, 0], "transition_levels": [{"charges": "+1/0", "above_valence_band_eV": 1.21, "below_conduction_band_eV": 0.04, "kind": "shallow donor"}]}, "ground_state": {"method": "r²SCAN", "program": "our DFT code", "energy_above_hull_meV_per_atom": 36, "magnetic_order": "none"}, "notes_on_the_results": {"notes": ["Charges from +1 to −1 were calculated, in a supercell of 64 atoms whose images lie 11.3 Å apart. There, at one mean-value k-point, away from Γ, VASP relaxed eleven defect structures with PBEsol, and then, with r²SCAN, the best at each charge that the defect held. A relaxation stops, often at its first step in the second functional, once it is predicted to gain under 4 meV more in the first or 8 meV in the second, and that gain is counted. One that runs out of steps may have up to 50 meV left. The size correction (after Kumagai and Oba) uses a static permittivity of 15.3 to 15.9 by axis, from our DFT code's perturbation theory with r²SCAN. That functional gives this crystal a direct gap of only 0.54 eV, so the permittivity is a rough one, from a coarse k-mesh that avoids the points of high symmetry.", "VASP then ran HSE06 on two of the defect's structures and on the perfect cell, with the atoms held. Those are the states that were stable in r²SCAN or might become so, and the hybrid hasn't tested any other charge. The valence-band top is the perfect cell's highest level, moved by r²SCAN's step from its k-point to the true top, and the gap of 1.3 eV is HSE06's by our DFT code. These values leave out spin–orbit coupling, which narrows the ground state's gap by 0.07 eV.", "As the Fermi level rises through the gap, the defect's charge goes from +1 to 0. (+1/0) is shallow: no deeper state of its electron was found, and a hydrogen-like model with a calculated band mass of 0.69 free-electron masses binds it by roughly 0.039 eV. No negative state was found to be stable in the gap.", "Counting from the valence-band top, the study from r²SCAN's energies, in the same gap, has (+1/0) shallow, about 0.039 eV from the conduction-band bottom by a hydrogen-like model.", "At a charge of +1, it has 2 Pt at 1.72 Å.", "The remaining notes are on the crystal's structure and ground state.", "The crystal lies 36 meV per atom above another structure of this formula, a measured one (COD 1011334) in space group P4_2/mmc.", "In r²SCAN, a gap as narrow as this crystal's is often half the real one, or less."]}, "run_times": {"this_property": ["Our DFT code, r²SCAN single point (16 atoms, 36 k-points): 6 s on 4 vCPUs (AMD EPYC).", "Our DFT code, HSE06 single point with band energies (16 atoms, 54 k-points, bands at 5 k-points): 1.7 min on 16 vCPUs (AMD EPYC).", "Our DFT code, r²SCAN single point with band energies (16 atoms, 5×5×5 k-mesh, bands at 4 k-points): 14 s on 4 vCPUs (AMD EPYC).", "Our DFT code, r²SCAN DFPT permittivity and Born charges with their ground state (16 atoms, 32 k-points): 2.5 min on 16 vCPUs (AMD EPYC).", "Our DFT code, r²SCAN DFPT Γ-point phonons with their ground state (16 atoms, 32 k-points): 10 min on 16 vCPUs (AMD EPYC).", "pydefect, finite-size charge corrections, 12 runs: 1 to 3 s each on 4 vCPUs (AMD EPYC), summing to 16 s.", "Its runs, timed or not, include those on the perfect crystal, and the semilocal search for the defect's structures."]}}